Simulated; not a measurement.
{"formula": "Y4RhGa", "space_group": "C2/c", "property": "Bader charges", "method": {"name": "r²SCAN, with Bader's analysis of the density", "program": "our DFT code", "known_error": "In our tests on over 100 crystals, our DFT code's and VASP's mean charges of an element differed by 0.01 e in the median, and by about 0.3 e at most, in perchlorates, where our DFT code's match a calculation with all the electrons."}, "notes": ["Sites are numbered by element in the order of the structure's list, and are given only where an element's atoms differ by 0.05 e or more.", "A Bader charge is not an oxidation state: in a salt it's usually smaller, and in an alloy it also counts how the atoms share the space.", "Our own script averages the atoms' charges, and gives any maximum of the density on a bond between two like atoms of a non-metal or metalloid to those atoms.", "Electrons between the atoms, as in an electride, count as an atom's unless the density has a maximum there."], "caution": "The crystal's structure or ground state is in some doubt; see the notes after the results.", "values": {"mean_charges_e": {"Y": 1.2, "Rh": -2.32, "Ga": -2.48}, "charges_of_unlike_sites_e": {"Y1": 1.23, "Y2": 1.17}, "mean_basin_volumes_Å3": {"Y": 21.9, "Rh": 31.2, "Ga": 39.4}}, "structure": {"cell": {"a": 8.922, "b": 13.434, "c": 6.183, "beta": 121.34}, "sites": [["Y", "8f", 0.1229, 0.1828, 0.0932], ["Y", "8f", 0.21, 0.4367, 0.3009], ["Rh", "4e", 0, 0.9998, 0.25], ["Ga", "4e", 0, 0.6308, 0.25]], "relaxed_in": "r²SCAN", "starting_structure": "a calculated one from the Alexandria database"}, "ground_state": {"method": "r²SCAN", "program": "our DFT code", "energy_above_hull_meV_per_atom": 68, "magnetic_order": "antiferromagnetic"}, "notes_on_the_results": {"notes": ["The remaining notes are on the crystal's structure and ground state.", "Only some starts reach its moments, and DFT often gives such a metal moments that the real one lacks, so this one's may not be real."]}, "run_times": {"this_property": ["Our DFT code, r²SCAN single point with Bader charges, 2 runs (24 atoms, 144 k-points, spin-polarised): 3.6 to 5.7 min each on 16 vCPUs (AMD EPYC)."]}}